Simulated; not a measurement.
{"material": "Ni3Sn", "structure_type": "space group P6_3/mmc", "space_group": "P6_3/mmc (194)", "method": "Plane-wave PAW DFT, on a perfect, fully ordered crystal. r²SCAN, PBEsol and RPBE each relaxed it at 0 K within its space group, and searched its primitive cell for a lower electronic or magnetic state. Each keeps its own lattice. The main method is r²SCAN, whose lattice and moments any further method takes, with no such search. Spin–orbit coupling is left out unless it's named. Each film or square line is a flawless single crystal at 295 K, with the bulk's bands, and with walls that are assumed to scatter every electron diffusely. Grain boundaries, liners, surface states and confinement are left out, so the narrowest widths only show that model's limit. It's solved in the relaxation-time approximation, in which each state takes the transport time of the nearest patch of the Fermi surface in the bulk's full Boltzmann solution for scattering by phonons. A mean is over 192 evenly spread orientations, as for long grains in series.", "lab_check": "This model passed its lab check on elemental metals' films. With diffuse faces the main method differed from 16 measured rises in resistivity of thin single-crystal films, of 6 elemental metals and nearly all from one laboratory, by 39% on average (12 too low), where our limit for passing is 50%, and gave about half of the one magnet's. It differed from 12 less certain values by a factor of 1.5 on average. An earlier study of this model missed a stricter limit on more films. Lines are unchecked. No compound has a firm check.", "conventional_cell_by_method": {"r²SCAN": {"a_A": 5.2449, "c_A": 4.2072}, "PBEsol": {"a_A": 5.2311, "c_A": 4.1927}, "RPBE": {"a_A": 5.3622, "c_A": 4.2955}}, "primitive_cell_in_r²SCAN": {"vectors_A": [[5.2449, 0.0, 0.0], [-2.6225, 4.5422, 0.0], [0.0, 0.0, 4.2072]], "fractional_sites": [["Ni", 0.8405, 0.681, 0.25], ["Ni", 0.319, 0.1595, 0.25], ["Ni", 0.8405, 0.1595, 0.25], ["Ni", 0.1595, 0.319, 0.75], ["Ni", 0.681, 0.8405, 0.75], ["Ni", 0.1595, 0.8405, 0.75], ["Sn", 0.3333, 0.6667, 0.25], ["Sn", 0.6667, 0.3333, 0.75]]}, "largest_difference_from_a_fuller_solution_on_the_Cartesian_axes_at_5_to_20_nm_percent": {"r²SCAN": 1.2, "PBEsol": 1.2, "RPBE": 1.0, "r²SCAN with spin–orbit coupling": 1.1}, "widths_nm": [2, 3, 4, 5, 7, 10, 15, 20, 30, 50], "mean_resistivity_uohm_cm": {"r²SCAN": {"bulk": 13.7, "film": [49.3, 38.8, 33.2, 29.6, 25.4, 22.0, 19.2, 17.8, 16.4, 15.2], "line": [95.1, 68.5, 55.1, 46.9, 37.5, 30.3, 24.6, 21.8, 18.9, 16.7]}, "PBEsol": {"bulk": 12.9, "film": [48.2, 37.8, 32.3, 28.7, 24.5, 21.2, 18.4, 17.0, 15.6, 14.5], "line": [94.1, 67.6, 54.2, 46.0, 36.6, 29.5, 23.8, 21.0, 18.2, 16.0]}, "RPBE": {"bulk": 15.8, "film": [54.2, 42.8, 36.7, 32.8, 28.2, 24.6, 21.6, 20.1, 18.5, 17.4], "line": [103.0, 74.2, 59.8, 51.1, 41.0, 33.3, 27.3, 24.3, 21.3, 18.9]}, "r²SCAN with spin–orbit coupling": {"bulk": 14.2, "film": [50.2, 39.6, 33.9, 30.3, 26.0, 22.6, 19.8, 18.3, 16.8, 15.7], "line": [96.4, 69.6, 56.0, 47.8, 38.2, 31.0, 25.2, 22.3, 19.5, 17.2]}}, "least_and_most_of_the_orientations_tried_in_r²SCAN_uohm_cm": {"film": {"5 nm": [11.9, 45.7], "10 nm": [9.55, 31.9], "20 nm": [8.21, 24.3]}, "line": {"5 nm": [17.8, 66.3], "10 nm": [12.4, 41.4], "20 nm": [9.62, 28.8]}}, "by_top_face_in_r²SCAN_uohm_cm": {"(0001), with the current along [11-20]": {"film": {"5 nm": 45.7, "10 nm": 31.9, "20 nm": 24.3}, "line": {"5 nm": 62.6, "10 nm": 39.9, "20 nm": 28.2}}, "(0001), with the current at right angles to [11-20]": {"film": {"5 nm": 45.7, "10 nm": 31.9, "20 nm": 24.3}, "line": {"5 nm": 66.3, "10 nm": 41.4, "20 nm": 28.8}}, "(10-10), with the current along [0001]": {"film": {"5 nm": 11.9, "10 nm": 9.55, "20 nm": 8.21}, "line": {"5 nm": 17.8, "10 nm": 12.4, "20 nm": 9.62}}, "(10-10), with the current at right angles to [0001]": {"film": {"5 nm": 29.9, "10 nm": 24.4, "20 nm": 20.9}, "line": {"5 nm": 62.6, "10 nm": 39.9, "20 nm": 28.2}}, "(11-20), with the current along [0001]": {"film": {"5 nm": 12.7, "10 nm": 9.86, "20 nm": 8.31}, "line": {"5 nm": 17.8, "10 nm": 12.4, "20 nm": 9.63}}, "(11-20), with the current at right angles to [0001]": {"film": {"5 nm": 37.4, "10 nm": 27.2, "20 nm": 21.9}, "line": {"5 nm": 66.3, "10 nm": 41.4, "20 nm": 28.8}}, "(10-11), with the current along [-12-10]": {"film": {"5 nm": 40.4, "10 nm": 29.2, "20 nm": 23.0}, "line": {"5 nm": 63.4, "10 nm": 40.4, "20 nm": 28.5}}, "(10-11), with the current at right angles to [-12-10]": {"film": {"5 nm": 25.9, "10 nm": 19.6, "20 nm": 16.0}, "line": {"5 nm": 40.6, "10 nm": 26.4, "20 nm": 19.1}}}, "mean_resistivity_of_a_10_nm_line": {"range_across_methods_as_percent_of_their_mean": 12.0, "over_copper's_in_the_same_functional": {"r²SCAN": 3.73, "PBEsol": 3.67, "RPBE": 3.84, "r²SCAN with spin–orbit coupling": 3.81}}, "mean_resistivity_of_a_5_nm_line": {"range_across_methods_as_percent_of_their_mean": 11.0, "over_copper's_in_the_same_functional": {"r²SCAN": 3.23, "PBEsol": 3.21, "RPBE": 3.31, "r²SCAN with spin–orbit coupling": 3.29}}, "run_times": ["r²SCAN relaxation of the crystal, with a search for lower electronic states, in the DFT code (8 atoms): 53 s on 32 vCPUs (AMD EPYC).", "PBEsol relaxation of the crystal, with a search for lower electronic states, in the DFT code (8 atoms): 49 s on 32 vCPUs (AMD EPYC 9755).", "RPBE relaxation of the crystal, with a search for lower electronic states, in the DFT code (8 atoms): 33 s on 32 vCPUs (AMD EPYC).", "r²SCAN phonons and phonon-limited resistivity, in the DFT code (8 atoms): 116 s on one H100.", "PBEsol phonons and phonon-limited resistivity, in the DFT code (8 atoms): 619 s on 32 vCPUs (AMD EPYC).", "RPBE phonons and phonon-limited resistivity, in the DFT code (8 atoms): 2,475 s on 32 vCPUs (Intel Xeon).", "r²SCAN with spin–orbit coupling phonons and phonon-limited resistivity, in the DFT code (8 atoms): 6,143 s on 32 vCPUs (AMD EPYC)."]}